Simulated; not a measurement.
{"title": "Infrared bands before and after a step. Co-reactant's ligand exchange, on α-cristobalite SiO₂(101) with 4.9 single silanols per nm²: first MoCl₅ binds at O–H and loses Cl as HCl; and in this step HCOOH replaces the grafted group's Cl with O₂CH, releasing HCl", "sort": "co-reactant's ligand exchange", "process": "Steps of this sort occur in a co-reactant's half-cycle of atomic layer deposition. These molecules and this surface are one of many combinations that were calculated for comparison, and need not be a working process.", "equation": "O–MoCl₄* + HCOOH → O–MoCl₃(O₂CH)* + HCl", "notation": "A star marks what is bound to the surface. The atoms before a grafted atom count the surface's hydrogens that its ligands have taken, and it may be bonded to more.", "surface": "α-cristobalite SiO₂(101) with 4.9 single silanols per nm², carrying the product of O–H* + MoCl₅ → O–MoCl₄* + HCl. Its Mo atom is bonded to one O of the face's own", "molecules": ["MoCl₅, molybdenum pentachloride", "HCOOH, formic acid", "HCl, hydrogen chloride"], "series": [{"series": "on α-cristobalite SiO₂(101) with 4.9 single silanols per nm²: first MCl₅ binds at O–H and loses Cl as HCl; and in this step HCOOH replaces the grafted group's Cl with O₂CH, releasing HCl", "what_changes": "the central atom M", "here": "Mo"}, {"series": "on α-cristobalite SiO₂(101) with 4.9 single silanols per nm²: first a precursor of Mo binds at O–H and loses Cl as HCl; and in this step HCOOH replaces the grafted group's Cl with O₂CH, releasing HCl", "what_changes": "the rest of the precursor", "here": "MoCl₅"}, {"series": "on α-cristobalite SiO₂(101) with 4.9 single silanols per nm²: first MoCl₅ binds at O–H and loses Cl as HCl; and in this step HY replaces the grafted group's Cl with Y, releasing HCl", "what_changes": "the molecule HY", "here": "HCOOH"}], "method": {"structures": "The slab was cut from the bulk crystal, with two sheets of tetrahedra. Its lowest layers are held at the bulk's places, and their cut bonds are capped with H. Its top was annealed with the learned potential PET-MAD-S 1.6, and r²SCAN+rVV10 then chose among several forms. The cell has r²SCAN+rVV10's own lattice constants. A learned potential (or in a few steps a rule) proposed the step's product, and r²SCAN+rVV10 in our DFT code relaxed it and the surface before the step. Lower forms may exist. The periodic cell is 12.86 by 12.86 Å at 99°, with about 10 Å of vacuum along z. For this record each method relaxed all but the 40 held atoms again, in that same cell, by our quasi-Newton optimiser on VASP's forces, to 0.015 eV/Å unless a doubt says otherwise.", "dft": "Plane-wave PAW DFT in VASP 6.6.1, with a cutoff of 520 eV, the Γ point alone, Gaussian smearing of 0.01 eV, a dipole correction, and no spin unless a note says so. A value is r²SCAN+rVV10's unless it names another method.", "vibrations": "Each method's force constants are from central differences of its forces, at ±0.03 Å, or ±0.015 Å for an H on C, N, O, F or another H. Only the atoms whose positions are listed move: the added and the reacting groups, some other groups whose bond to H the step stretches, shortens or turns, and some of the atoms that hold them. The others are held in place, and atoms that a translation of the slab relates share their constants.", "bands": "A band gathers nearby modes with one assignment, and gives their summed intensity and their mean wavenumber, weighted by the intensities of r²SCAN+rVV10's modes. Another method's modes, and those with every moving H replaced by D, are matched by overlap, and left out where that is poor. Modes under 300 cm⁻¹ aren't given, nor the slab's own, nor most that are dark because like groups move out of phase. A band's coupling is the kinetic energy that the held neighbours would have as free masses, as a share of its own. It's stated from 4%, where the band is less sure, and the band is left out from 8%, or from 30% for a ligand's own motion. Some that are given still lie among the slab's own phonons, and would mix with them.", "assignments": "Our code makes the assignments, by each bond's share of the potential energy and the bends' kinetic energies. Shares are rough for bends, and for bonds in a ring or a bridge, so a name with a share under half is unsure too. “On” lists a group's bonded neighbours, and a dash says nothing of a bond's order. Symmetric and antisymmetric compare a bridge's bonds to like atoms, and otherwise the like bonds of the atom that is named first. A skeletal bend changes the directions of the named atom's bonds to heavy atoms. Its share is scaled down above 1100 cm⁻¹, where such motion is mostly recoil. A group is called hydrogen-bonded if its H points towards a C, N, O or F within 2.2 Å, and weakly so within 2.6 Å. Those limits are 2.3 and 2.9 Å for a heavier chalcogen or halogen, and 1.8 and 2.05 Å for a hydride. A force constant is the Cartesian one between the bond's two atoms, along the bond, and not a valence one.", "intensities": "An intensity is the usual double-harmonic one, per mole of cells, for only the named directions of the field. The normal one is from the slope of the whole cell's dipole, so it includes the slab's screening, and is that for a field in the vacuum. That slope is found from the forces in fields of ±0.1 V/Å in PBEsol, and otherwise from the displacements. No in-plane one is given for a structure with spin, a gap under 0.5 eV or Born charges that failed our checks, where a band that looks weak may be strong for a field along the surface.", "anharmonicity": "“With anharmonicity” is an estimate for stretches of H, which takes each bond as a Morse oscillator whose exponent is from DFT's forces at ±0.06 Å, with one exponent for all of a carbon's H. It's rough for hydrogen-bonded groups."}, "known_errors": ["Against 27 measured bands of groups on oxides and nitrides, mostly as powders or films, r²SCAN+rVV10's wavenumbers (with anharmonicity for stretches of H, and otherwise harmonic) are a median 1.5% off, or 27 cm⁻¹, with 11 too high. 25 are within 6%, and the worst is 9% off. Of 24 differences of 20 cm⁻¹ or more between like bands, 19 have the right sign, and their median error is 60%. 2 more measured bands couldn't be matched with a calculated one. 1 hadn't finished, and couldn't turn the verdict. That missed our marks, which were a median of 2.5%, nine in ten within 6%, four signs in five, and differences to 50%.", "Intensities weren't checked on surfaces. In 21 measured bands of 8 small gases, r²SCAN+rVV10's are a median 18% off, and lie between 0.7 and 1.6 times the measured ones, which are themselves unsure by 10 to 20%.", "On 10 structures, letting one more shell of atoms move moved the bands above 1200 cm⁻¹ by a median of under 0.1% (at most 0.9%), and moved or split the lower ones by a median 0.7% (at most 7.4%). The former's intensities of over 10 km/mol changed by a median of under 1% (at most 87%).", "On 10 structures, a cutoff of 800 eV with finer grids (or on a metal a finer k-mesh and semicore shells) moved the bands above 1200 cm⁻¹ by a median 0.4% (at most 0.9%), and moved or split the lower ones by a median 0.2% (at most 2.1%). The former's intensities of over 10 km/mol changed by a median 3% (at most 25%).", "Wavenumbers are unscaled, and are for this one structure at rest, with its periodic images moving in phase. Overtones, Fermi resonances, line widths, temperature, other conformers and sites, and coupling to groups that are held are all left out."], "before_the_step": {"moving_atoms": "MoSi₂HO₂Cl₄", "modes_given": "7 of 30", "bands": [{"assignment": "O–H stretch of weakly hydrogen-bonded OH on Si", "at": "O97", "modes": 1, "harmonic_per_cm": {"r²SCAN+rVV10": 3729, "rev-vdW-DF2": 3589, "PBEsol": 3591}, "with_anharmonicity_per_cm": 3532, "harmonic_with_D_per_cm": 2718, "bond_Å": {"r²SCAN+rVV10": 0.966, "rev-vdW-DF2": 0.978, "PBEsol": 0.978}, "force_constant_eV_per_Å2": 48.2, "hydrogen_bond": "2.37 Å from H to O"}, {"assignment": "Si–O stretch of OH on Si", "at": "O97", "share_percent": 57, "mixed_with": "motion of the slab's own bonds (23%); bend of OH on Si (20%)", "modes": 1, "harmonic_per_cm": {"r²SCAN+rVV10": 978, "rev-vdW-DF2": 948, "PBEsol": 956}, "harmonic_with_D_per_cm": 937, "bond_Å": {"r²SCAN+rVV10": 1.621, "rev-vdW-DF2": 1.635, "PBEsol": 1.63}, "force_constant_eV_per_Å2": 27.8}, {"assignment": "Mo–O stretch of O on Mo and Si", "at": "O98", "share_percent": 53, "mixed_with": "Si–O stretch of O on Mo and Si (45%)", "modes": 1, "harmonic_per_cm": {"r²SCAN+rVV10": 956, "rev-vdW-DF2": 923, "PBEsol": 950}, "harmonic_with_D_per_cm": 956, "bond_Å": {"r²SCAN+rVV10": 1.791, "rev-vdW-DF2": 1.803, "PBEsol": 1.792}, "force_constant_eV_per_Å2": 28.7}, {"assignment": "bend of OH on Si", "at": "O97", "share_percent": 48, "mixed_with": "Si–O stretch of OH on Si (34%)", "modes": 1, "harmonic_per_cm": {"r²SCAN+rVV10": 887, "rev-vdW-DF2": 866, "PBEsol": 869}}, {"assignment": "antisymmetric Mo–Cl stretch of Cl on Mo", "at": "Cl115 Cl116", "modes": 1, "harmonic_per_cm": {"r²SCAN+rVV10": 431, "rev-vdW-DF2": 422, "PBEsol": 434}, "harmonic_with_D_per_cm": 434, "normal_intensity_km_per_mol": {"r²SCAN+rVV10": 0.1, "rev-vdW-DF2": 0.0, "PBEsol": 0.0}, "bond_Å": {"r²SCAN+rVV10": 2.246, "rev-vdW-DF2": 2.254, "PBEsol": 2.236}, "force_constant_eV_per_Å2": 14.7}, {"assignment": "symmetric Mo–Cl stretch of Cl on Mo", "at": "Cl114 Cl115 Cl116", "modes": 1, "harmonic_per_cm": {"r²SCAN+rVV10": 401, "rev-vdW-DF2": 392, "PBEsol": 404}, "harmonic_with_D_per_cm": 402, "bond_Å": {"r²SCAN+rVV10": 2.256, "rev-vdW-DF2": 2.262, "PBEsol": 2.244}, "force_constant_eV_per_Å2": 13.9}, {"assignment": "antisymmetric Mo–Cl stretch of Cl on Mo", "at": "Cl114", "coupling_percent": 15, "modes": 1, "harmonic_per_cm": {"r²SCAN+rVV10": 376, "rev-vdW-DF2": 372, "PBEsol": 384}, "harmonic_with_D_per_cm": 376, "bond_Å": {"r²SCAN+rVV10": 2.293, "rev-vdW-DF2": 2.298, "PBEsol": 2.277}, "force_constant_eV_per_Å2": 11.0}], "strongest_left_out_for_their_coupling": ["Si–O stretch of O on Mo and Si", "skeletal bend at Mo on four Cl and O", "torsion of OH on Si"], "agreement": "rev-vdW-DF2's wavenumbers lie a mean 2.6% below r²SCAN+rVV10's, and it agrees on the order of 6 of 6 pairs of bands 20 to 200 cm⁻¹ apart. PBEsol's wavenumbers lie a mean 0.7% below r²SCAN+rVV10's, and it agrees on the order of 6 of 6 pairs of bands 20 to 200 cm⁻¹ apart.", "positions_Å": "Si73 4.96 7.44 11.12; Si74 1.21 10.54 11.00; O97 5.15 8.06 12.61; O98 1.30 11.22 12.53; H101 5.00 9.00 12.77; Mo112 1.12 11.02 14.30; Cl113 2.69 12.77 14.75; Cl114 -0.40 9.32 14.10; Cl115 2.50 9.65 15.42; Cl116 -0.42 12.27 15.36"}, "after_the_step": {"moving_atoms": "MoSi₂CH₂O₄Cl₃", "modes_given": "12 of 39", "bands": [{"assignment": "O–H stretch of weakly hydrogen-bonded OH on Si", "at": "O97", "modes": 1, "harmonic_per_cm": {"r²SCAN+rVV10": 3727, "rev-vdW-DF2": 3602, "PBEsol": 3568}, "with_anharmonicity_per_cm": 3533, "harmonic_with_D_per_cm": 2714, "bond_Å": {"r²SCAN+rVV10": 0.967, "rev-vdW-DF2": 0.977, "PBEsol": 0.98}, "force_constant_eV_per_Å2": 47.8, "hydrogen_bond": "2.33 Å from H to O"}, {"assignment": "C–H stretch of CH on two O", "at": "C118", "modes": 1, "harmonic_per_cm": {"r²SCAN+rVV10": 3102, "rev-vdW-DF2": 3023, "PBEsol": 3027}, "with_anharmonicity_per_cm": 2975, "harmonic_with_D_per_cm": 2302, "normal_intensity_km_per_mol": {"r²SCAN+rVV10": 3.9, "rev-vdW-DF2": 2.4, "PBEsol": 1.7}, "bond_Å": {"r²SCAN+rVV10": 1.094, "rev-vdW-DF2": 1.102, "PBEsol": 1.105}, "force_constant_eV_per_Å2": 30.3}, {"assignment": "antisymmetric O–C stretch of CH on two O", "at": "C118", "modes": 1, "harmonic_per_cm": {"r²SCAN+rVV10": 1559, "rev-vdW-DF2": 1506, "PBEsol": 1533}, "harmonic_with_D_per_cm": 1535, "normal_intensity_km_per_mol": {"r²SCAN+rVV10": 71, "rev-vdW-DF2": 65, "PBEsol": 72}, "bond_Å": {"r²SCAN+rVV10": 1.261, "rev-vdW-DF2": 1.271, "PBEsol": 1.268}, "force_constant_eV_per_Å2": 46.9}, {"assignment": "symmetric O–C stretch of CH on two O", "at": "C118", "share_percent": 60, "modes": 1, "harmonic_per_cm": {"r²SCAN+rVV10": 1391, "rev-vdW-DF2": 1349, "PBEsol": 1368}, "harmonic_with_D_per_cm": 1350, "normal_intensity_km_per_mol": {"r²SCAN+rVV10": 10, "rev-vdW-DF2": 8.3, "PBEsol": 7.6}, "bond_Å": {"r²SCAN+rVV10": 1.267, "rev-vdW-DF2": 1.276, "PBEsol": 1.272}, "force_constant_eV_per_Å2": 44.7}, {"assignment": "bend of CH on two O", "at": "C118", "share_percent": 66, "mixed_with": "antisymmetric O–C stretch of CH on two O (24%)", "modes": 1, "harmonic_per_cm": {"r²SCAN+rVV10": 1302, "rev-vdW-DF2": 1249, "PBEsol": 1245}, "harmonic_with_D_per_cm": 975, "normal_intensity_km_per_mol": {"r²SCAN+rVV10": 25, "rev-vdW-DF2": 21, "PBEsol": 21}}, {"assignment": "bend of CH on two O", "at": "C118", "modes": 1, "harmonic_per_cm": {"r²SCAN+rVV10": 1033, "rev-vdW-DF2": 983, "PBEsol": 982}, "harmonic_with_D_per_cm": 874, "normal_intensity_km_per_mol": {"r²SCAN+rVV10": 0.1, "rev-vdW-DF2": 0.1, "PBEsol": 0.0}}, {"assignment": "Si–O stretch of OH on Si", "at": "O97", "share_percent": 48, "mixed_with": "bend of OH on Si (29%); motion of the slab's own bonds (22%)", "modes": 1, "harmonic_per_cm": {"r²SCAN+rVV10": 982, "rev-vdW-DF2": 954, "PBEsol": 967}, "normal_intensity_km_per_mol": {"r²SCAN+rVV10": 0.4, "rev-vdW-DF2": 6.0, "PBEsol": 10}, "bond_Å": {"r²SCAN+rVV10": 1.622, "rev-vdW-DF2": 1.636, "PBEsol": 1.628}, "force_constant_eV_per_Å2": 27.7}, {"assignment": "Mo–O stretch of O on Mo and Si", "at": "O98", "share_percent": 51, "mixed_with": "Si–O stretch of O on Mo and Si (43%)", "modes": 1, "harmonic_per_cm": {"r²SCAN+rVV10": 956, "rev-vdW-DF2": 924, "PBEsol": 950}, "harmonic_with_D_per_cm": 956, "bond_Å": {"r²SCAN+rVV10": 1.789, "rev-vdW-DF2": 1.802, "PBEsol": 1.788}, "force_constant_eV_per_Å2": 28.2}, {"assignment": "skeletal bend at O on C and Mo", "at": "O117 O119", "share_percent": 72, "mixed_with": "skeletal bend at Mo on three Cl and three O (18%)", "modes": 1, "harmonic_per_cm": {"r²SCAN+rVV10": 831, "rev-vdW-DF2": 802, "PBEsol": 803}, "harmonic_with_D_per_cm": 824}, {"assignment": "Mo–Cl stretch of Cl on Mo", "at": "Cl116", "share_percent": 45, "mixed_with": "skeletal bend at Mo on three Cl and three O (27%); symmetric Mo–O stretch of O on C and Mo (16%)", "coupling_percent": 4, "modes": 1, "harmonic_per_cm": {"r²SCAN+rVV10": 438, "rev-vdW-DF2": 422, "PBEsol": 432}, "harmonic_with_D_per_cm": 434, "bond_Å": {"r²SCAN+rVV10": 2.254, "rev-vdW-DF2": 2.259, "PBEsol": 2.243}, "force_constant_eV_per_Å2": 13.8}, {"assignment": "Mo–Cl stretch of Cl on Mo", "at": "Cl114 Cl116", "share_percent": 74, "coupling_percent": 4, "modes": 1, "harmonic_per_cm": {"r²SCAN+rVV10": 400, "rev-vdW-DF2": 391, "PBEsol": 407}, "harmonic_with_D_per_cm": 397, "bond_Å": {"r²SCAN+rVV10": 2.276, "rev-vdW-DF2": 2.281, "PBEsol": 2.26}, "force_constant_eV_per_Å2": 11.9}], "strongest_left_out_for_their_coupling": ["antisymmetric Mo–Cl stretch of Cl on Mo", "Si–O stretch of O on Mo and Si", "skeletal bend at O on C and Mo"], "agreement": "rev-vdW-DF2's wavenumbers lie a mean 3.3% below r²SCAN+rVV10's, and it agrees on the order of 12 of 12 pairs of bands 20 to 200 cm⁻¹ apart. PBEsol's wavenumbers lie a mean 2.2% below r²SCAN+rVV10's, and it agrees on the order of 12 of 12 pairs of bands 20 to 200 cm⁻¹ apart.", "positions_Å": "Si73 4.96 7.42 11.13; Si74 1.22 10.52 10.99; O97 5.11 7.99 12.64; O98 1.24 11.18 12.53; H101 4.67 8.83 12.87; Mo112 1.09 10.94 14.30; Cl113 2.65 12.65 14.85; Cl114 -0.33 9.15 14.14; Cl116 -0.55 12.23 15.15; O117 2.82 9.56 14.08; C118 2.77 9.35 15.32; O119 1.88 9.97 15.98; H121 3.46 8.67 15.82"}, "difference_spectrum": {"about": "r²SCAN+rVV10's harmonic spectrum of the moving groups alone, after the step less before, for a field along the normal, with Gaussian lines 20 cm⁻¹ wide at half height. These are its largest peaks above 1100 cm⁻¹ that come from the bands given, each as the km/mol of one line of the same height. A band that only shifts makes a loss beside a gain, though one of the two can be too low or too weak to be listed. Gases aren't included. Nor are any groups that were held, whose intensities can change by as much or more, as an adsorbate screens or turns them.", "peaks": [{"per_cm": 3725, "mostly": "O–H stretch of weakly hydrogen-bonded OH on Si"}, {"per_cm": 3102, "gain": 3.9, "mostly": "C–H stretch of CH on two O"}, {"per_cm": 1559, "gain": 71, "mostly": "antisymmetric O–C stretch of CH on two O"}, {"per_cm": 1391, "gain": 10, "mostly": "symmetric O–C stretch of CH on two O"}, {"per_cm": 1302, "gain": 25, "mostly": "bend of CH on two O"}], "held_groups": "By PBEsol's forces in fields of ±0.1 V/Å, and with each bond as a local mode, the held bonds' stretches' summed normal intensity goes from 313 to 284 km/mol for 6 O–H."}, "notes": ["The runs before the step had spin. They started from the moments of our DFT code's search for the lowest electronic state, and r²SCAN+rVV10's held the total moment at 1 μB. No other state was tried in VASP.", "The runs after the step had spin. They started from the moments of our DFT code's search for the lowest electronic state, and r²SCAN+rVV10's held the total moment at 1 μB. No other state was tried in VASP.", "Each run's warm-up is at the atoms' fixed density, where VASP warns that the stress and forces aren't correct. Those forces aren't used."], "run_times": ["r²SCAN+rVV10 relaxation in VASP, after a rough warm-up in PBEsol, 2 runs (116 to 119 atoms): 1,636 to 4,027 s each on 32 vCPUs (AMD EPYC).", "r²SCAN+rVV10 force constants and dipole derivatives by finite differences in VASP, after a rough warm-up in PBEsol, 11 runs (116 to 119 atoms): 2,845 to 14,329 s each on 32 vCPUs (AMD EPYC, Intel Xeon).", "rev-vdW-DF2 relaxation in VASP, after a rough warm-up in PBEsol, 2 runs (116 to 119 atoms): 3,365 to 4,756 s each on 16 vCPUs (AMD EPYC, Intel Xeon).", "rev-vdW-DF2 force constants and dipole derivatives by finite differences in VASP, after a rough warm-up in PBEsol, 9 runs (116 to 119 atoms): 1,994 to 13,438 s each on 16 vCPUs (AMD EPYC, Intel Xeon).", "PBEsol relaxation in VASP, after a rough warm-up in PBEsol, 2 runs (116 to 119 atoms): 2,756 to 5,860 s each on 16 vCPUs (AMD EPYC, Intel Xeon).", "PBEsol force constants and dipole derivatives by finite differences in VASP, after a rough warm-up in PBEsol, 9 runs (116 to 119 atoms): 1,321 to 40,192 s each on 16 vCPUs (AMD EPYC, Intel Xeon).", "PBEsol forces in two fields along the normal in VASP, after a rough warm-up in PBEsol, 2 runs (116 to 119 atoms): 891 to 1,164 s each on 16 vCPUs (AMD EPYC, Intel Xeon)."]}